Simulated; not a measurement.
{"film": "amorphous In–Ga oxide (In:Ga = 1:1)", "defect": "one added H", "series": "Added H atoms in amorphous In–Ga oxide (In:Ga = 1:1), from site to site", "method": "Plane-wave PAW DFT in our DFT code, at the one k-point (¼, ¼, ¼) and at the film's own fixed lattice. r²SCAN found the structures, with the middle of a smooth cutoff at 330 eV in the searches and then at 540 eV. HSE06, DD-PBE0 and HISS are single points at those structures, at 510 eV. DD-PBE0 has 1/ε∞ = 0.275 of exact exchange, by the film's calculated ε∞, and HISS is a double range-separated hybrid. An even number of electrons was relaxed without spin, and then tested for a lower magnetic state in r²SCAN, but in the hybrids only at saddles with a narrow gap. \"HSE06, relaxed\" is no single point, but has each structure converged again in HSE06. At each charge DFT relaxed starting structures about the site, and for a full shell that stayed there a learned potential proposed more. The lowest form at the site was taken, which needn't be the lowest in the cell. Where hops were searched, it then settled, step by step, into any lower minimum that it reaches with its electrons kept, either over less than 0.2 eV or, if that minimum is no hop away, by a way no higher than its lowest hop. Values are for the settled form unless they say otherwise. H was searched throughout one sphere, of radius 3.5 Å about an O, so its forms lie at different places. At +1 it's a hydroxyl. At −1 it was searched as H⁻ on metal, and separately as a hydroxyl beside two electrons that metals trap within 4.2 Å of the H, and a level takes the lower of those in each method unless it says otherwise. That second search mostly began by drawing two metals together as the O between them made way. It had no learned potential, hops or settling, so how fast its form arises is unknown, and charge 0 wasn't started from it. A formation energy has the Fermi level at the conduction edge, counts O from ½O₂ and H from ½H₂ at rest, and has Kumagai and Oba's correction for a charge's images. A level (q/q′) is the Fermi level at which those charges tie. Levels are counted from the same method's conduction edge in the perfect cell, with its atoms at rest, so a negative one is in the gap and a positive one in the band. That edge is at Γ, from a 2×2×2 mesh. Electrons that spread over more than a quarter of the atoms are the band's, and give no value. Atoms' shares and charges, lengths and harmonic wavenumbers are r²SCAN's. A free energy adds the ideal gas and three modes for each atom that comes or goes, and no other change in the film's vibrations or edges. To see whether the glass itself had relaxed, each full shell's form was undone, with any missing O put back in the best of up to 25 holes. A form one hop away wasn't, and may include such a gain. It's the end of one of the lowest few hops, and others may end lower. In, Ga and Zn count as bonded to O within 2.65, 2.35 and 2.5 Å, and to H within 2.45, 2.2 and 2.25. A bond to O is broken or made if it passes that by 0.15 Å on both sides. Coordinates are in Å from the O, the vacant site, the H or the middle of two H.", "film's_making": "The film is modelled by 8 cubic, periodic and stoichiometric cells of 180 atoms, with no surface and no hydrogen of their own. A learned potential cooled each from a melt, at 10 K/ps from 1,900 to 700 K, at no pressure. r²SCAN relaxed the cells to zero pressure, though a cube keeps a shear stress of about 1 GPa, and aged them: it put a vacancy (neutral, and +2) or a proton at each O, or a hydride beside each metal atom, relaxed, undid that and relaxed again, and kept any form that was over 0.04 eV lower with no O–O or metal–metal bond. A wider search can still find lower ones. A sputtered or ALD film isn't made so, and its structure may differ.", "known_errors": "At 34 sites r²SCAN's search was repeated with twice the effort and another seed. Of their 60 forms, 49 kept their energy within 0.05 eV. Seven came out lower, by up to 0.4 eV (about 30% of r²SCAN's gap), and four higher, by up to 0.75. Forms in five compositions were relaxed again in cells eight times as large, in r²SCAN at the lower cutoff and with no new search. Some bare vacancies then gave their electrons to the band, and fell by 0.4 to 1.5 eV (30% of r²SCAN's gap or more), so the small cell can hold forms that a film wouldn't. They were all three neutral ones whose filled level lay within 0.3 eV of the conduction edge, three of 13 from there to 0.7, and seven of nine at +1 within 0.6, but none of 13 deeper forms. With electrons kept at the defect, 39 levels moved by 0.05 eV (root mean square; 4% of that gap), and 81 formation energies by 0.06, but 20 others, in which more than five atoms move over 0.5 Å, by 0.18 (15%). At the same structures, 16 r²SCAN levels differed in VASP by 0.04 eV, and 40 formation energies by 0.07 (root mean squares; 3 and 5% of the gap). From each method's conduction edge, 29 levels lay on average 0.57 eV higher in r²SCAN than in the RPA with G₀W₀'s edge, and 0.40 higher in HSE06 (19 and 14% of G₀W₀'s gap). DD-PBE0's and HISS's differed from the RPA's by 2 and 5% of it (root mean squares), though their gaps are 17% wider. Those tests were made before the hydroxyl was searched at −1. With about twice the starts its energy stayed within 0.05 eV at 17 of 24 sites, fell at six, by up to 0.3 eV (about 25% of r²SCAN's gap), and rose at one, by 0.4. A site then also starts from the whole cell's other minima, which lowered about one in eight, by a median of 0.3 eV and up to 1.2. Others may be missed by as much. In cells eight times as large, 20 forms with two electrons trapped beside one H were relaxed again too. Five of the nine whose filled level lay over r²SCAN's conduction edge or within 0.3 eV of it gave them to the band, but none of 11 deeper ones. With their electrons kept, their levels moved by 0.05 eV (root mean square; 3% of r²SCAN's gap). With the hydroxyl, 13 r²SCAN levels differed in VASP by 0.02 eV (2% of the gap), and 11 lay on average 0.57 eV over the RPA's, HSE06's 0.36 over, DD-PBE0's 0.04 under and HISS's 0.06 over (19, 12, 1 and 2% of G₀W₀'s gap). The correction for images puts its whole charge at the H, which by a model of two point charges lowers its level by about 0.02 eV.", "lab_check": "We found no measured thermodynamic level or formation energy of this defect in an amorphous film, so those and their trends with composition are unchecked. r²SCAN and HSE06 make H a shallow donor in crystalline ZnO, In₂O₃ and β-Ga₂O₃, as H or muonium is observed to be, while DD-PBE0 and HISS put its (+1/−1) level 0.3 eV under β-Ga₂O₃'s conduction edge. In dense amorphous InGaZnO₄ each method makes the lowest H⁺ stabler than the lowest H⁻ up to the conduction edge, in all eight cells, and in HSE06 no neutral atom was stable at any of 58 sites, as measured carriers and muons imply. A hydroxyl beside two trapped electrons, which was searched after that check, is stabler than the cell's lowest H⁺ at the edge in one of them in DD-PBE0 and HISS, and in none in r²SCAN or HSE06. With no bar set, H⁻'s filled level there (at the 50 or so sites where it stood out from the valence band) was on average 27% shallower in HSE06 than a measured state that grows with H but may be OH's, and 3 to 6% deeper in HISS and DD-PBE0. Five of hydrogen's harmonic wavenumbers in crystalline ZnO and In₂O₃ were 5.3% from measured ones in r²SCAN (root mean square, with the stretches' anharmonicity taken out), which just misses our bar of 5%. HSE06's gap of amorphous InGaZnO₄ is 21% under measured ones, and DD-PBE0's and HISS's are 8 to 9% over.", "cell": {"atoms": "In36 Ga36 O108", "side_Å": 13.16, "film's_density_g/cm³": 6.02}, "site": "cell 8, site 135, an O that was chosen at random, apart from its cell's others", "cell's_gap_eV": {"r²SCAN": 1.48, "HSE06": 2.55, "DD-PBE0": 3.5, "HISS": 3.57, "HSE06, relaxed": 2.63}, "calculated_static_permittivity_in_the_correction": 12.9, "charges": [{"charge": "+1", "starting_structures": "58, of which 14 went to another place or bonding", "hydrogen_is": "a hydroxyl", "hydrogen": [{"nearest_O_Å": 1.014, "next_O_Å": 1.57, "between_those_O_Å": 2.56, "nearest_O's_metals": "Ga at 1.87 Å (4 O), Ga at 1.88 Å (4 O)", "Bader_charge_e": 0.64}], "from_the_chosen_site_Å": 4.62, "film's_change": {"furthest_move": "O by 0.39 Å"}, "atoms_within_3.5_Å_xyz": "H 0.00 0.00 0.00; O 0.91 0.45 0.03; O -1.25 -0.86 -0.39; Ga 1.89 -0.35 -1.35; Ga 1.30 0.97 1.79; Ga -0.51 -2.05 -1.63; O 1.36 -2.08 -1.32; Ga -1.73 -1.91 1.18; In -2.53 0.61 -1.22; O -1.97 2.08 0.47; O -0.08 -2.19 1.91; O -0.02 0.46 2.89; O -1.06 1.50 -2.53; O 1.54 0.54 -2.93; O -2.70 -0.56 2.02; O 0.70 3.30 -0.90", "H's_wavenumbers_cm⁻¹": [2770, 1340, 919], "formation_energy_eV": {"r²SCAN": -0.92, "HSE06": -0.75, "DD-PBE0": -0.36, "HISS": -0.37, "HSE06, relaxed": -0.71}, "of_which_the_images'_correction_in_r²SCAN_eV": 0.12, "to_add_for_a_free_energy_eV": {"for its H, against 0.05 bar of H₂": {"100 °C": 0.43}}}, {"charge": "0", "searched_without": "any start from the hydroxyl beside trapped electrons, which with one electron may be a form too, and the lowest", "starting_structures": "2, of which 1 trapped their charge elsewhere in the film and 1 gave electrons to the conduction band", "no_form": "r²SCAN found none here, and the hybrids weren't tried."}, {"charge": "−1", "searched_as": "H⁻ on metal", "starting_structures": "45, of which 5 went to another place or bonding and 9 gave electrons to the conduction band", "hydrogen_is": "H on metal", "hydrogen": [{"nearest_O_Å": 2.39, "its_metals": "Ga at 1.77 Å (4 O), In at 2.14 Å (5 O), In at 2.30 Å (6 O)", "Bader_charge_e": -0.51}], "from_the_chosen_site_Å": 2.29, "film's_change": {"furthest_move": "O by 0.61 Å", "move_over_0.5_Å": "1 O", "bonds_made": "1 In–O"}, "atoms_within_3.5_Å_xyz": "H 0.00 0.00 0.00; Ga 0.65 -0.92 1.37; In 1.54 1.31 -0.70; In -1.03 -0.80 -1.90; O 2.31 -0.33 0.53; O -0.98 -0.55 2.17; O 0.50 0.62 -2.40; O -2.13 0.98 -1.02; O -1.70 -2.13 -0.25; O 0.70 -2.25 -1.72; In -2.70 -0.74 1.16; O 0.93 -2.77 0.88; O 0.21 3.12 -0.79; O 1.99 2.30 1.15; Ga -1.62 2.73 -0.94; Ga -0.28 -3.31 -0.49; O 1.28 -0.49 3.08; In 2.62 -2.06 -0.67", "H's_wavenumbers_cm⁻¹": [1289, 1073, 621], "highest_filled_Kohn–Sham_level_with_over_8%_on_H,_where_near_or_over_the_valence_edge_eV": {"r²SCAN": -1.17, "HSE06": -2.01, "DD-PBE0": -2.92, "HISS": -2.83, "HSE06, relaxed": -2.04}, "formation_energy_eV": {"r²SCAN": 1.63, "HSE06": 1.51, "DD-PBE0": 1.1, "HISS": 1.17, "HSE06, relaxed": 1.46}, "of_which_the_images'_correction_in_r²SCAN_eV": 0.11, "to_add_for_a_free_energy_eV": {"for its H, against 0.05 bar of H₂": {"100 °C": 0.3, "250 °C": 0.42}}}, {"charge": "−1", "searched_as": "a hydroxyl beside two trapped electrons", "starting_structures": "96, of which 41 gave electrons to the conduction band, 7 went to another place or bonding and 7 trapped their charge elsewhere in the film", "hydrogen_is": "a hydroxyl", "hydrogen": [{"nearest_O_Å": 0.973, "next_O_Å": 2.25, "between_those_O_Å": 2.65, "nearest_O's_metals": "Ga at 2.09 Å (4 O), In at 2.40 Å (6 O), In at 2.40 Å (6 O)", "Bader_charge_e": 0.58}], "trapped_electrons": {"of_the_highest_filled_level": "Ga with 3 O has 23% (and gains 0.66 e), Ga with 4 O has 17% (and gains 0.44 e)", "closest_of_those_metals": "Ga–Ga at 2.40 Å, against 2.93 in the perfect film"}, "from_the_chosen_site_Å": 1.98, "film's_change": {"furthest_move": "O by 1.64 Å", "move_over_0.5_Å": "1 O", "bonds_broken": "2 In–O and 2 Ga–O", "bonds_made": "1 In–O"}, "atoms_within_3.5_Å_xyz": "H 0.00 0.00 0.00; O -0.25 -0.30 -0.89; O -0.02 -1.89 1.22; O 0.16 1.98 1.34; Ga -1.05 1.27 -2.00; In -1.73 -1.96 0.04; In 1.95 0.00 -1.78; O 2.52 0.86 0.11; O 0.84 1.87 -1.94; O -2.81 -0.49 1.12; Ga 1.56 -2.63 0.63; O 2.50 -1.77 -0.75; In 1.60 2.72 -0.01; O -1.65 2.58 -0.89; Ga -1.54 2.65 0.89; O -0.66 0.07 3.37; Ga 0.53 1.45 3.08; Ga -0.07 -1.67 3.06", "H's_wavenumbers_cm⁻¹": [3630, 887, 718], "trapped_electrons'_Kohn–Sham_level_eV": {"r²SCAN": -0.3, "HSE06": -0.87, "DD-PBE0": -1.72, "HISS": -1.44, "HSE06, relaxed": -0.96}, "formation_energy_eV": {"r²SCAN": 1.4, "HSE06": 1.33, "DD-PBE0": 0.96, "HISS": 1.11, "HSE06, relaxed": 1.29}, "of_which_the_images'_correction_in_r²SCAN_eV": 0.09, "to_add_for_a_free_energy_eV": {"for its H, against 0.05 bar of H₂": {"100 °C": 0.44}}, "relaxed_at_+1,_in_r²SCAN_at_the_lower_cutoff": {"over_the_form_given_at_+1_eV": 1.2, "film's_furthest_atom_from_its_first_place_Å": 0.98}}], "level_(+1/−1)_from_the_conduction_edge_eV": {"r²SCAN": 1.16, "HSE06": 1.04, "DD-PBE0": 0.66, "HISS": 0.74, "HSE06, relaxed": 1.0}, "that_level_with_each_form_at_−1_eV": {"searched as H⁻ on metal": {"r²SCAN": 1.28, "HSE06": 1.13, "DD-PBE0": 0.73, "HISS": 0.77, "HSE06, relaxed": 1.08}, "searched as a hydroxyl beside two trapped electrons": {"r²SCAN": 1.16, "HSE06": 1.04, "DD-PBE0": 0.66, "HISS": 0.74, "HSE06, relaxed": 1.0}}, "stable_charge_at_the_conduction_edge,_before_any_hop": {"r²SCAN": "+1", "HSE06": "+1", "DD-PBE0": "+1", "HISS": "+1", "HSE06, relaxed": "+1"}, "those_methods_agree_on_it": true, "notes": ["At charge +1, it settled outside the places or the bonding that were searched, and the values are for where it went.", "In the second form at −1, in r²SCAN, the highest filled level lies over the conduction edge or within 0.3 eV of it, so in a larger cell the band may take its electrons.", "In the second form at −1, the film doesn't go back once the defect is undone, but in r²SCAN stays 0.44 eV over where it began."], "note_on_the_runs": "A run of rough relaxations has up to four, with the time of all and the steps of the longest.", "run_times": ["rough r²SCAN relaxations of a search, in our DFT code, 33 runs (180 to 181 atoms): 45 to 632 s each on 8 vCPUs (AMD EPYC).", "relaxations with a learned potential, and not DFT, 2 runs (181 atoms): 8 to 9 s each on one shared H100.", "r²SCAN relaxation and single point, in our DFT code, 4 runs (180 to 181 atoms): 203 to 750 s each on 8 vCPUs (AMD EPYC, Intel Xeon).", "single points in HSE06, DD-PBE0, HISS, with the search for lower states, in our DFT code, 3 runs (180 to 181 atoms): 39 to 46 s each on one H200.", "HSE06 relaxation and single point, in our DFT code, 3 runs (180 to 181 atoms): 25 to 29 s each on one H200.", "r²SCAN force constants by finite differences, in our DFT code, 3 runs (181 atoms): 335 to 1,592 s each on 8 vCPUs (AMD EPYC, Intel Xeon).", "the molecule H₂ in each method, in our DFT code (2 atoms): 149 s on 8 vCPUs (AMD EPYC).", "rough r²SCAN relaxations of a search, in our DFT code, 26 runs (180 to 181 atoms): 158 to 3,185 s each on 4 vCPUs (AMD EPYC, Intel Xeon).", "single points in HSE06, DD-PBE0, HISS, with the search for lower states, in our DFT code (181 atoms): 67 s on one H100.", "HSE06 relaxation and single point, in our DFT code (181 atoms): 34 s on one H100.", "r²SCAN relaxation and single point, in our DFT code (180 atoms): 12 s on one H200.", "single points in r²SCAN, HSE06, DD-PBE0, HISS, with the search for lower states, in our DFT code (180 atoms): 130 s on one H200.", "single points in HSE06, with the search for lower states, in our DFT code (180 atoms): 44 s on one H200."]}